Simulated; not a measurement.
{"formula": "SrIr2GeAs", "space_group": "I4mm", "property": "optical response and colour of a metal", "method": {"name": "r²SCAN", "program": "dft", "known_error": "In our tests on 21 metals, its reflectance near 633 nm missed the measured one by 4 percentage points in the median, but by 19 to 28 in copper, TiN and AuAl₂, and in an earlier test by 38 in VN."}, "notes": ["The spectrum is that of independent particles, without local fields or spin–orbit coupling. The free electrons' damping isn't calculated, but taken as 0.1 eV. The transitions between bands are smeared by 0.1 eV, and their lifetimes, which would smooth peaks and dips, are left out.", "A reflectance is a flat surface's at normal incidence, and the colour is that of its mirror reflection in daylight. They and ε are means over polarisations. The film is free-standing and has that mean ε, and the sunlight is AM1.5G. The sphere is far smaller than the wavelength, and a value for a range is a mean over photon energy.", "The lowest plasmon is taken as the first energy at which ε₁ rises through zero with an ε₂ under 2, or under 5 if that zero is sharp. The strongest peak of energy loss can lie far higher. Over 8 eV ε₁ often grazes zero, so the plasmon can be many eV wide, and another zero could have counted. Its energy hasn't been tested against measurement."], "structure": {"cell": {"a": 4.112, "c": 11.831}, "sites": [["Sr", "2a", 0, 0, 0], ["Ir", "4b", 0, 0.5, 0.2472], ["Ge", "2a", 0, 0, 0.3614], ["As", "2a", 0, 0, 0.6351]], "relaxed_in": "r²SCAN", "starting_structure": "a calculated one from the Open Quantum Materials Database"}, "values": {"unscreened_plasma_energy_of_free_electrons_eV": 3.64, "least_unscreened_plasma_energy_over_polarisations_eV": 3.56, "polarisation_of_plasmon_and_onset": "none, as they are those of the mean ε", "lowest_plasmon_eV": 15.68, "interband_onset_eV": null, "reflectance_percent": {"450 nm": 40, "550 nm": 44, "633 nm": 48, "650 nm": 49}, "permittivity_at_633_nm": {"ε1": 5.5, "ε2": 15}, "interband_ε2": {"0.5 eV": 16, "0.75 eV": 26, "1 eV": 15, "1.25 eV": 15, "1.5 eV": 14, "2 eV": 15, "3 eV": 12, "5 eV": 7.5}, "colour_CIELAB": {"L*": 72, "a*": 3, "b*": 5, "C*": 6}, "sunlight_absorbed_by_an_opaque_piece_percent": 52, "daylight_through_a_10_nm_film_percent": 31, "width_of_hyperbolic_range_eV": 0.0, "absorption_of_a_small_sphere_in_water_um2_per_um3": {"400 to 700 nm": 18, "700 to 1350 nm": 6.0}, "mean_interband_ε2_from_800_to_2500_nm": 18}, "ground_state": {"method": "r²SCAN", "program": "dft", "energy_above_hull_meV_per_atom": 26, "magnetic_order": "none"}, "notes_on_the_results": {"notes": ["The free electrons' plasma energy is 3.64 eV (3.7 across c and 3.6 along c). The mean ε₁ first rises through zero at 0.99 eV, but with an ε₂ of 17 that is too damped to count as a plasmon. The lowest zero that is sharp, or has little loss, is the plasmon at 15.68 eV.", "Up to 8 eV, the mean ε₂ of the transitions between bands has local peaks of 28 at 0.7 eV and 11 at 4.2 eV. It is already over 1 at 0.3 eV, the lowest energy that is looked at, so no onset is given. A clear window, in which it stays under 1 just above the plasmon, is looked for only where the plasmon lies under 5 eV.", "At 633 nm, by axis, ε is 10 + 19i across c and −3.3 + 7.2i along c.", "Between 0.5 and 5 eV, a small sphere of it in water absorbs with its most prominent peak at 3.68 eV, where its cross-section for each volume is 32 μm² per μm³ and ε is −0.37 + 8.7i for the polarisation that absorbs most. By 5 eV that cross-section has risen further, to 56. The sphere's plasmon needs ε₁ near −3.5 and a small ε₂.", "From 0.76 eV to 2.32 eV, ε₁ is negative for one polarisation and positive for another, and that is the widest of several such stretches. But to count as hyperbolic it has to be larger in size than ε₂ in both, and no such range is 0.05 eV wide. Within that stretch it comes nearest at 1.32 eV, where ε is 14 + 15i across c and −13 + 15i along c."]}, "run_times": {"this_property": ["r²SCAN single point with independent-particle optics (5 atoms, 576 k-points, 83 bands, k·p interpolation between the k-points): 81 s on 4 vCPUs (AMD EPYC)."]}}